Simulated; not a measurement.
{"formula": "LuNiO3", "space_group": "Imma", "property": "orbital make-up of the electronic states", "method": {"name": "r²SCAN+U (U = 2.4 eV on Ni), with Löwdin's projections of the states", "program": "our DFT code", "known_error": "In our tests on eleven compounds of Cr to Ni, VASP's U, which acts on other orbitals than our DFT code's, gave the d states 1 to 9 points more of the valence edge, in one made the lowest empty state another band's, and moved the d states' centre up by up to 0.4 eV and the anion's p down by up to 0.6 in the five where those were compared, while another choice of orbitals often changes a share by 10 to 60% of itself."}, "notes": ["Our DFT code projects the states on free atoms' orbitals, made orthogonal by Löwdin's method, and our own script averages over energy, so counts and shares are approximate.", "A shell's centre is the mean energy of the middle 80% of its filled states, over all its element's atoms, and its marks are the means around their 10% and 90% points. Its count includes its share of the bonds, so a formally empty shell has one too.", "What a shell has below the lowest energy that is counted, as in the 2s bands of N, O and F, is left out, so its count can be short.", "Energies are from the Fermi level, and states are counted down to −12 eV. A shell may have gaps between its marks, so its centre is a mean and needn't be a level. Weight in a distant band can pull a mark far out, and the centre too.", "The U lowers the filled states of the shell that it acts on and raises the empty ones, so these figures depend on its size.", "Densities of states are of both spins, and are converged to about 5%, except beside narrow peaks and in dips. Those at the Fermi level are averaged over about 0.1 eV, so beside a steep edge they take in its tail.", "The rest of the states lies in shells that aren't named, such as most elements' outer s, or in no orbital, as between the atoms. Most metals' empty p shells aren't projected on, so their neighbours' counts and shares take in part of that weight.", "The d shell of Lu is wide enough to take in part of the neighbours' states, so its weight in the filled states and at the Fermi level can be too high.", "r²SCAN puts Lu's filled 4f levels too high, so their centre is too shallow.", "These states are calculated without spin–orbit coupling, which would split Lu 4f.", "The remaining notes are on the crystal's structure and ground state.", "r²SCAN+U can choose the wrong magnetic order, or give one to a crystal that really has none.", "With a U, an order of the d orbitals can distort a crystal far more than it really does."], "caution": "The crystal's structure or ground state is in some doubt; see the notes after the results.", "values": {"filled_shells": {"Lu 5d": {"electrons_per_atom": 1.2, "centre_eV": -3.82, "lower_mark_eV": -6.2, "upper_mark_eV": -1.5}, "Lu 4f": {"electrons_per_atom": 14.0, "centre_eV": -2.98, "lower_mark_eV": -3.3, "upper_mark_eV": -2.5}, "Ni 3d": {"electrons_per_atom": 8.1, "centre_eV": -3.82, "lower_mark_eV": -6.1, "upper_mark_eV": -1.5}, "O 2p": {"electrons_per_atom": 5.0, "centre_eV": -3.38, "lower_mark_eV": -6.1, "upper_mark_eV": -1.3}}, "states_at_the_fermi_level_per_eV_per_atom": 0.1, "mean_states_per_eV_per_atom_in_ranges_from_the_fermi_level": {"−1.5 to 0 eV": 0.45, "−0.3 to 0 eV": 0.1, "0 to 0.3 eV": 0.13, "0 to 1.5 eV": 0.12}, "shares_at_the_fermi_level_percent": {"O 2p": 63, "Ni 3d": 30, "Lu 5d": 2, "Lu 4f": 1, "the rest": 4}, "states_at_the_fermi_level_per_eV_per_atom_of_its_element": {"Lu 5d": 0.01, "Lu 4f": 0.003, "Ni 3d": 0.16, "O 2p": 0.11}}, "structure": {"cell": {"a": 5.184, "b": 7.624, "c": 5.252}, "sites": [["Lu", "4e", 0, 0.25, 0.4761], ["Ni", "4a", 0, 0, 0], ["O", "4e", 0, 0.25, 0.89], ["O", "8g", 0.25, 0.0655, 0.25]], "relaxed_in": "r²SCAN+U (U = 2.4 eV on Ni)", "starting_structure": "a calculated one from the Open Quantum Materials Database"}, "ground_state": {"method": "r²SCAN+U", "program": "our DFT code", "energy_above_hull_meV_per_atom": 73, "magnetic_order": "ferromagnetic"}, "notes_on_the_results": {"notes": ["Within 1.5 eV of the Fermi level the density of states, per eV and atom and averaged over about 0.1 eV, is highest (1.72) at the lower end of that range. Within 1.5 eV of the Fermi level it is lowest (0.069) at the upper end of that range.", "The remaining notes are on the crystal's structure and ground state.", "The crystal's relaxation began in space group R-3c with 10 atoms in the primitive cell, and didn't keep that symmetry.", "The crystal lies 73 meV per atom above another structure of this formula, a measured one (COD 1525572) in space group P2_1/c.", "The electrons with a U may settle in several states, and this is the lowest that a search found in this cell.", "The crystal comes out as a metal with its U, which suits insulators: a U favours moments, and an order of charges or orbitals that would open a gap can be missed."]}, "run_times": {"this_property": ["Our DFT code, r²SCAN+U single point with density of states (40 atoms, 147 k-points, 845-point k-mesh for the density of states, spin-polarised): 10 min on 16 vCPUs (AMD EPYC)."]}}